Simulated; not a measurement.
{"formula": "Zr6CrSn2", "space_group": "P-62m", "property": "electric field gradients and quadrupole couplings", "method": {"name": "r²SCAN", "program": "dft", "known_error": "In our tests on 74 crystals, none a known magnet or with a U, 83 quadrupole couplings lay typically 10% from the measured ones, but small ones can be far off, and in four salts with nearly degenerate d orbitals Fe's Mössbauer splittings were mostly 1.6 to 3 times too large."}, "notes": ["The gradients are for atoms at rest. Vzz is the tensor's principal value of largest size. A coupling is the size of eQVzz/h, for the isotope's tabulated quadrupole moment Q (Stone, IAEA, INDC(NDS)-0833, 2021). A site's number counts its element's sites in the structure's order.", "Spin–orbit coupling is left out, which can move the gradients at and beside Sn. In our tests it moved some heavy elements' by next to nothing, and Bi's in Bi₂Se₃ by over half.", "The remaining notes are on the crystal's structure and ground state.", "r²SCAN puts the magnetic metals Cr, Fe and Co too low in energy beside many of their compounds, so one that has been made can seem unstable, most of all where that element is among its competing phases.", "r²SCAN can give a metal moments that are too large, or that the real one lacks, and can choose the wrong order."], "caution": "Some of these results are doubtful; see the notes after them.", "values": {"sites": {"Zr1": {"Vzz_1e21_V_per_m2": 4.78, "asymmetry": 0.17, "isotope": "91Zr", "quadrupole_coupling_size_MHz": 20.3, "highest_NQR_line_MHz": 6.07}, "Zr2": {"Vzz_1e21_V_per_m2": -0.94, "asymmetry": 0.91, "isotope": "91Zr", "quadrupole_coupling_size_MHz": 3.99, "highest_NQR_line_MHz": 1.07}, "Cr": {"Vzz_1e21_V_per_m2": 6.38, "asymmetry": 0.0, "Vzz_axis": "along c", "isotope": "53Cr", "quadrupole_coupling_size_MHz": 23.1, "highest_NQR_line_MHz": 11.6}, "Sn": {"Vzz_1e21_V_per_m2": 11.6, "asymmetry": 0.03}}}, "structure": {"cell": {"a": 7.927, "c": 3.669}, "sites": [["Zr", "3f", 0.3932, 0, 0], ["Zr", "3g", 0.7493, 0, 0.5], ["Cr", "1a", 0, 0, 0], ["Sn", "2d", "1/3", "2/3", 0.5]], "relaxed_in": "r²SCAN", "starting_structure": "a calculated one from the Alexandria database"}, "ground_state": {"method": "r²SCAN", "program": "dft", "energy_above_hull_meV_per_atom": 48, "magnetic_order": "antiferromagnetic"}, "notes_on_the_results": {"notes": ["By Löwdin's projections, Cr's d orbitals hold 5.06 electrons, and dxy + dx²−y² − (dxz + dyz)/2 − dz² is +0.06, with z along the axis of Vzz. These counts move charge from anions to cations, so they compare only between sites with like neighbours, and to about 0.03 electron. A positive imbalance makes Vzz more positive, but uneven p orbitals, which aren't counted, often outweigh it.", "At Zr1, Zr2 and Sn, a coarser mesh of k-points may change the gradient by up to a quarter, or by 0.04 × 10²¹ V/m² where it is small.", "The gradients are those of the magnetic state, whose order, uneven filling of the orbitals or slight distortion can give a site a gradient or an asymmetry that the structure's symmetry forbids. Where it makes a site's atoms differ, the largest is given. Vzz runs from −0.94 to +0.78 at Zr2. An NQR line leaves out the hyperfine field of that order, which would split it.", "Where the asymmetry is near 1, Vzz's sign and axis say little.", "The remaining notes are on the crystal's structure and ground state.", "A non-collinear magnetic order, of which none was calculated, is likely to be lower.", "Against the structure on which the magnetic orders were first compared, the lowest one's relaxation strains the crystal by up to 2.5% and shifts atoms by up to 0.06 Å."]}, "run_times": {"this_property": ["r²SCAN single point with electric field gradients, 2 runs (18 atoms, spin-polarised): 71 s (240 k-points) and 2.0 min (576 k-points) on 16 vCPUs (AMD EPYC).", "r²SCAN single point (18 atoms, 240 k-points, spin-polarised): 92 s on 16 vCPUs (AMD EPYC).", "Together these used 76 vCPU-minutes."]}}